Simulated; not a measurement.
{"formula": "ScSi2", "space_group": "I4_1/amd", "property": "electron–phonon coupling and superconductivity", "method": {"name": "Harmonic phonons and their coupling to the electrons by linear response in r²SCAN, without spin–orbit coupling, and then the isotropic Eliashberg equations, with an assumed μ* of 0.13, the conventional value (arXiv:cond-mat/9604124), which we take at the phonons' root mean square energy", "program": "dft", "known_error": "In our tests on 39 superconductors it gave 0.3 to 5.5 times the measured transition temperature, and typically 1.3 times, on 20 its λ was typically 1.5 times the value inferred from experiment, and a few metals that hardly superconduct, or don't, got transitions of up to 12 K."}, "notes": ["The mesh of phonons stands for a supercell 11 Å wide. The electrons' smearing of 0.4 eV, with which the phonons were calculated, can hide a weak charge-density wave. For the sums over the Fermi surface, the phonons and their coupling were interpolated onto a much denser mesh.", "Our own script gets the gap at 0 K, which is Δ and not 2Δ, from the isotropic transition by Mitrović's fit, the coherence length from that gap, and the penetration depth from λ and the plasma energy, as means over directions for a crystal without defects."], "values": {"electron_phonon_coupling_lambda": 0.5, "lambda_by_the_element_that_moves": {"Sc": 0.16, "Si": 0.34}, "three_lowest_branches_share_of_lambda_percent": 16, "most_strongly_coupled_share_of_the_zone_that_gives_half_of_lambda_percent": 45, "superconducting_temperature_K": 1.9, "superconducting_temperature_at_other_mu_star_K": {"0.10": 3.4, "0.16": 0.99}, "superconducting_temperature_anisotropic_K": 2.1, "superconducting_temperature_by_mcmillans_formula_K": 2.2, "superconducting_temperature_by_allen_and_dynes_formula_K": 2.2, "superconducting_gap_meV": 0.3, "gap_spread_percent": 34, "london_penetration_depth_nm": 50, "coherence_length_nm": 280, "sommerfeld_coefficient_with_phonon_enhancement_mJ_per_K2_per_mol_of_formula_units": 4.4, "states_of_both_spins_at_fermi_level_per_eV_per_atom": 0.42, "plasma_energy_eV": 4.8, "root_mean_square_fermi_speed_1e6_m_per_s": 0.6, "coupling_weighted_logarithmic_mean_phonon_energy_meV": 25, "coupling_weighted_root_mean_square_phonon_energy_meV": 29, "lambda_times_mean_square_phonon_energy_meV2": 420, "phonon_energy_below_which_half_of_lambda_lies_meV": 27, "highest_phonon_energy_meV": 56}, "structure": {"origin_choice": 2, "cell": {"a": 3.695, "c": 29.663}, "sites": [["Sc", "8e", 0, 0.25, 0.0519], ["Si", "4a", 0, 0.75, 0.125], ["Si", "4b", 0, 0.25, 0.375], ["Si", "8e", 0, 0.25, 0.2253]], "relaxed_in": "r²SCAN", "starting_structure": "a calculated one from the Alexandria database"}, "ground_state": {"method": "r²SCAN", "program": "dft", "energy_above_hull_meV_per_atom": 76, "magnetic_order": "none"}, "notes_on_the_results": {"notes": ["The anisotropic transition temperature is from equations that let the gap vary over the Fermi surface, and follow the density of states away from the Fermi level. At a quarter of that temperature, the middle 90% of the states at the Fermi level have gaps of 0.27 to 0.38 meV, a spread of 34% of their mean.", "With an eighth of the points on the mesh for the Fermi surface, λ comes out within 1%, and the transition within 0.1 K. The full mesh's density of states is within 3% of the converged one. The phonons' own mesh wasn't refined. The phonons were calculated directly at none of the wavevectors that would double the primitive cell, so an instability there could be missed."]}, "run_times": {"this_property": ["r²SCAN single point, 2 runs (12 atoms): 5 s (49 k-points) and 10 s (484 k-points) on 4 vCPUs (Intel Xeon).", "r²SCAN relaxation (12 atoms, 200 k-points, 3 steps): 9 s on 16 vCPUs (Intel Xeon).", "r²SCAN DFPT electron–phonon coupling with its ground state, Boltzmann resistivity and Eliashberg equations (12 atoms, 243 k-points, 9-point q-mesh, 4,608-point fine k- and q-mesh): 39 min on 60 vCPUs (Intel Xeon).", "Together these used 39 vCPU-hours."]}}